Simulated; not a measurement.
{"formula": "C17H11N5O2", "space_group": "P-1", "property": "band gap", "method": {"name": "HSE06, without phonons or spin–orbit coupling, but for the values that name the coupling", "program": "dft", "known_error": ""}, "notes": ["Coordinates of k are in the reciprocal axes of the conventional cell."], "values": {"band_gap_eV": 2.24, "gap_type": "indirect", "valence_top_at": "zone-boundary point k = (0.5, 0.5, 0)", "conduction_bottom_at": "zone-boundary point k = (0.5, 0, 0.5)", "least_direct_gap_eV": 2.28, "least_direct_gap_at": "zone-boundary point k = (0.5, 0, 0)", "band_gap_with_spin_orbit_eV": 2.24}, "structure": {"cell": {"a": 6.81, "b": 7.52, "c": 14.383, "alpha": 74.25, "beta": 82.62, "gamma": 69.39}, "sites": [["C", "2i", 0.1407, 0.4425, 0.1858], ["C", "2i", 0.1632, 0.7287, 0.056], ["C", "2i", 0.1686, 0.2448, 0.2158], ["C", "2i", 0.1879, 0.5246, 0.0894], ["C", "2i", 0.2403, 0.5532, 0.4712], ["C", "2i", 0.2436, 0.1259, 0.15], ["C", "2i", 0.2431, 0.5361, 0.5701], ["C", "2i", 0.2599, 0.4041, 0.0233], ["C", "2i", 0.2724, 0.3922, 0.4343], ["C", "2i", 0.2744, 0.3545, 0.6333], ["C", "2i", 0.2867, 0.2041, 0.0541], ["C", "2i", 0.2963, 0.213, 0.4983], ["C", "2i", 0.2955, 0.1904, 0.5986], ["C", "2i", 0.2952, 0.9492, 0.7573], ["C", "2i", 0.2996, 0.5009, 0.9267], ["C", "2i", 0.3142, 0.9986, 0.66], ["C", "2i", 0.313, 0.7529, 0.8091], ["H", "2i", 0.0839, 0.5369, 0.2355], ["H", "2i", 0.1073, 0.8222, 0.1062], ["H", "2i", 0.1346, 0.1783, 0.2903], ["H", "2i", 0.2224, 0.663, 0.5967], ["H", "2i", 0.2687, 0.9705, 0.176], ["H", "2i", 0.2802, 0.4091, 0.3571], ["H", "2i", 0.2637, 0.0552, 0.8003], ["H", "2i", 0.2844, 0.3409, 0.7096], ["H", "2i", 0.3132, 0.0872, 0.4712], ["H", "2i", 0.339, 0.1137, 0.0026], ["H", "2i", 0.3408, 0.8847, 0.6223], ["O", "2i", 0.1758, 0.886, 0.4364], ["O", "2i", 0.1993, 0.7535, 0.3173], ["N", "2i", 0.2004, 0.8176, 0.968], ["N", "2i", 0.2037, 0.743, 0.404], ["N", "2i", 0.2675, 0.6985, 0.9062], ["N", "2i", 0.3628, 0.438, 0.8468], ["N", "2i", 0.3709, 0.5949, 0.7741]], "relaxed_in": "r²SCAN+rVV10", "starting_structure": "a measured one from the Crystallography Open Database"}, "ground_state": {"method": "r²SCAN+rVV10", "program": "dft", "energy_above_hull_meV_per_atom": 351, "band_gap_eV": 1.64, "magnetic_order": "none"}, "notes_on_the_results": {"notes": ["Spin–orbit coupling doesn't change the gap in r²SCAN on this structure, and so is taken not to change HSE06's."]}, "run_times": {"this_property": ["HSE06 single point with band energies (70 atoms, 18 k-points, bands at 7 k-points): 65 s on 32 vCPUs (Intel Xeon).", "r²SCAN single point, 2 runs (70 atoms): 16 s (18 k-points) and 48 s (72 k-points) on 16 vCPUs (Intel Xeon).", "r²SCAN single point with band energies, 3 runs (70 atoms, 18 k-points): from 22 s (bands at 15 k-points) to 78 s (bands at 67 k-points) on 16 vCPUs (Intel Xeon), summing to 2.6 min.", "r²SCAN+SOC single point with band energies (70 atoms, 18 k-points, with a search for the band edges over many further k-points): 54 s on 16 vCPUs (Intel Xeon).", "Together these used 1.8 vCPU-hours.", "Of these, the runs added for a study of the band edges with spin–orbit coupling (methods run: r²SCAN, r²SCAN+SOC) used 74 vCPU-minutes.", "A calculation may also rest on runs that weren't added for it."]}}